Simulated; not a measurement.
{"formula": "NH4Y(C2O4)(SO4)·H2O", "space_group": "P2_1/c", "property": "point defect", "of": {"defect": "N vacancy"}, "method": {"name": "r²SCAN+rVV10 supercell at one k-point, searched from several starting structures in PBEsol, corrected for its size, and set against HSE06's band edges", "program": "VASP 6.6.1, with our DFT code for the band edges and the permittivity, and pydefect 0.10.1 for the correction", "known_error": "Seven anion vacancies' levels were 0.6 eV from measured ones on average; formation energies were 0.5 eV off for Schottky and Frenkel pairs, nearly all in halides, and a like calculation of neutral oxygen vacancies was 0.8 eV off."}, "notes": ["Charges from +3 to +1 were calculated, in a supercell of 160 atoms whose images lie 10.7 Å apart. There, at one mean-value k-point, away from Γ, VASP relaxed eight defect structures with PBEsol, and then, with r²SCAN+rVV10, the best at each charge that the defect held. A relaxation stops, often at its first step in the second functional, once it is predicted to gain under 4 meV more in the first or 8 meV in the second, and that gain is counted. One that runs out of steps may have up to 50 meV left. The size correction (after Kumagai and Oba) uses a static permittivity of 6.4 to 9.0 by axis.", "Only the nearest neighbours are listed, so longer bonds may be left out.", "The remaining notes are on the crystal's structure and ground state.", "The gap in r²SCAN+rVV10 is typically 20 to 30% too narrow, by our tests."], "caution": "Some of these results are doubtful; see the notes after them.", "structure": {"cell": {"a": 6.527, "b": 8.508, "c": 14.567, "beta": 113.03}, "sites": [["N", "4e", 0.0379, 0.156, 0.3061], ["H", "4e", 0.0403, 0.0309, 0.9253], ["H", "4e", 0.0349, 0.5932, 0.258], ["H", "4e", 0.0838, 0.6884, 0.1685], ["H", "4e", 0.1139, 0.2489, 0.7896], ["H", "4e", 0.1524, 0.086, 0.3586], ["H", "4e", 0.2771, 0.0277, 0.9242], ["Y", "4e", 0.3309, 0.244, 0.5875], ["C", "4e", 0.365, 0.531, 0.7334], ["C", "4e", 0.4138, 0.036, 0.7793], ["S", "4e", 0.2671, 0.6669, 0.0268], ["O", "4e", 0.0522, 0.7384, 0.963], ["O", "4e", 0.1844, 0.0832, 0.9528], ["O", "4e", 0.2155, 0.0523, 0.1711], ["O", "4e", 0.2558, 0.0051, 0.5062], ["O", "4e", 0.266, 0.1262, 0.7236], ["O", "4e", 0.3134, 0.6939, 0.1329], ["O", "4e", 0.3499, 0.6076, 0.8038], ["O", "4e", 0.3968, 0.5528, 0.3452], ["O", "4e", 0.4461, 0.7392, 1.0032]], "relaxed_in": "r²SCAN+rVV10", "starting_structure": "a calculated one from the Materials Project"}, "values": {"stable_charges": null, "transition_levels": null, "formation_energy_with_fermi_level_at_valence_band_top_eV": null, "formation_energy_with_fermi_level_in_mid_gap_eV": null}, "ground_state": {"method": "r²SCAN+rVV10", "program": "our DFT code", "energy_above_hull_meV_per_atom": 12, "magnetic_order": "none"}, "notes_on_the_results": {"notes": ["The band edges are HSE06's, by our DFT code, 5.2 eV apart. Aligned by the mean electrostatic potential, HSE06's valence-band top lies 0.81 eV below r²SCAN+rVV10's, and its conduction-band bottom 0.52 eV above r²SCAN+rVV10's, whose gap is 3.89 eV with the supercell's settings. Unless it is said below, a deep level stays put while those edges move, so its depth changes by that edge's shift.", "The defect's levels aren't settled, since at a charge of +1 a run didn't finish or didn't settle.", "The study goes on without counting those runs of the defect, so none of the numbers below is settled. As the Fermi level rises through the gap, the defect's charge goes from +1 to 0. (+1/0) isn't settled: at a charge of 0, not every starting structure settled in the search for a distortion that traps its electron. It isn't known whether the defect can turn negative.", "At a charge of +1, one H atom nearby moves 1.2 Å away from the site, and then has 1 O at 1.02 Å, while 3 other H atoms move 0.7 to 0.8 Å, and 6 atoms have between them formed 1 H–H bond of 0.76 Å and 2 H–O bonds of 0.99 to 1.02 Å.", "Formation energy, not settled: 2.51 eV with the Fermi level in mid-gap (−0.11 eV at the valence-band top and 4.87 eV or less at the conduction-band bottom), with a chemical potential, counted from the element at 0 K, of −0.45 eV for N, in equilibrium with elemental C, solid CO₂ from the Materials Project, solid Y₂(CO₃)₃ (structure by analogy), solid NH₄HCO₃ from the Materials Project, solid Y₂(SO₄)₃·8H₂O from the Materials Project and solid NH₄Y(SO₄)₂·H₂O. By these energies the crystal can't form from H₂, N₂ and O₂ at 1000 K and 1 bar (−0.71 eV for H, −1.03 eV for N and −1.10 eV for O), so, of the growths that its competing phases allow, the one that needs the least of those gases is taken, whether or not it is the best. Where the energy is below zero, the defect would form until it had moved the Fermi level. These energies put the crystal 12 meV per atom above its competing phases of other formulas, which is within the functional's error, so it is taken as level with them, which narrows the chemical potentials' range or fixes them.", "At a charge of +1 at least one starting structure didn't settle, or rearranged the whole cell, and is left out.", "These further numbers aren't settled. At a charge of 0 the search for a trapped electron found one that is bound by 2.04 eV, but without the electron that structure relaxes in PBEsol to 0.19 eV below the counted one at +1. The distortion that traps the electron costs 1.38 eV, so that its light would peak at 1.81 eV. With a calculated band mass of 3.5 free-electron masses, a hydrogen-like model would bind the electron at a charge of 0 by roughly 0.92 eV, though it doesn't hold for so tight an orbit."]}, "run_times": {"this_property": ["Our DFT code, r²SCAN single point, 2 runs (80 atoms): 9 s (18 k-points) and 20 s (48 k-points) on 16 vCPUs (AMD EPYC).", "Our DFT code, r²SCAN single point with band energies, 3 runs (80 atoms): from 13 s (18 k-points, bands at 5 k-points) to 25 s (18 k-points, bands at 42 k-points) on 16 vCPUs (AMD EPYC), summing to 55 s.", "Our DFT code, HSE06 single point with band energies (80 atoms, 8 k-points, bands at 2 k-points): 2.9 min on 32 vCPUs (AMD EPYC).", "Our DFT code, r²SCAN DFPT Γ-point phonons, permittivity and Born charges with their ground state (80 atoms, 18 k-points, further k-points of its own for the field's response): 5.8 min on 16 vCPUs (AMD EPYC).", "pydefect, finite-size charge corrections, 25 runs: 2 to 9 s each on 4 vCPUs, summing to 78 s.", "Its runs, timed or not, include those on the perfect crystal, and any on an element, but not those behind its hull of competing phases."]}}